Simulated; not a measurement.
{"formula": "HoBe13", "space_group": "Fm-3c", "property": "optical response and colour of a metal", "method": {"name": "r²SCAN", "program": "our DFT code", "known_error": "In our tests on 21 metals, its reflectance near 633 nm missed the measured one by 4 percentage points in the median, but by 19 to 28 in copper, TiN and AuAl₂, and in an earlier test by 38 in VN."}, "notes": ["The spectrum is that of independent particles, without local fields or spin–orbit coupling. The free electrons' damping isn't calculated, but taken as 0.1 eV. The transitions between bands are smeared by 0.1 eV, and their lifetimes, which would smooth peaks and dips, are left out.", "A reflectance is a flat surface's at normal incidence, and the colour is that of its mirror reflection in daylight. They and ε are means over polarisations. The film is free-standing and has that mean ε, and the sunlight is AM1.5G. The sphere is far smaller than the wavelength, and a value for a range is a mean over photon energy.", "The 4f electrons of Ho are held in the core, so every transition from or to them is missing.", "The lowest plasmon is taken as the first energy at which ε₁ rises through zero with an ε₂ under 2, or under 5 if that zero is sharp. The strongest peak of energy loss can lie far higher. Over 8 eV ε₁ often grazes zero, so the plasmon can be many eV wide, and another zero could have counted. Its energy hasn't been tested against measurement.", "The remaining notes are on the crystal's structure and ground state.", "Ho is calculated as trivalent, with its 4f electrons held in the core, so their moment and levels are left out. Its PAW file is pslibrary's, regenerated with an added f projector that was set by agreement with VASP."], "structure": {"cell": {"a": 10.161}, "sites": [["Ho", "8a", 0.25, 0.25, 0.25], ["Be", "8b", 0, 0, 0], ["Be", "96i", 0, 0.1141, 0.1766]], "relaxed_in": "r²SCAN", "starting_structure": "a calculated one from the Materials Project"}, "values": {"unscreened_plasma_energy_of_free_electrons_eV": 4.24, "lowest_plasmon_eV": 17.75, "interband_onset_eV": null, "reflectance_percent": {"450 nm": 43, "550 nm": 49, "633 nm": 48, "650 nm": 48}, "permittivity_at_633_nm": {"ε1": 3.7, "ε2": 17}, "interband_ε2": {"0.5 eV": 56, "0.75 eV": 19, "1 eV": 14, "1.25 eV": 14, "1.5 eV": 14, "2 eV": 17, "3 eV": 13, "5 eV": 12}, "colour_CIELAB": {"L*": 75, "a*": -1, "b*": 4, "C*": 4}, "sunlight_absorbed_by_an_opaque_piece_percent": 46, "daylight_through_a_10_nm_film_percent": 28, "absorption_of_a_small_sphere_in_water_um2_per_um3": {"400 to 700 nm": 15, "700 to 1350 nm": 8.3}, "mean_interband_ε2_from_800_to_2500_nm": 19}, "ground_state": {"method": "r²SCAN", "program": "our DFT code", "energy_above_hull_meV_per_atom": 0, "magnetic_order_without_4f_moments": "none"}, "notes_on_the_results": {"notes": ["The mean ε₁ first rises through zero at 1.44 eV, but with an ε₂ of 14 that is too damped to count as a plasmon. The lowest zero that is sharp, or has little loss, is the plasmon at 17.75 eV.", "Up to 8 eV, the mean ε₂ of the transitions between bands has local peaks of 17 at 2.0 eV and 15 at 4.0 eV. It is already over 1 at 0.3 eV, the lowest energy that is looked at, so no onset is given. A clear window, in which it stays under 1 just above the plasmon, is looked for only where the plasmon lies under 5 eV.", "The absorption of a small sphere of it in water has no strong, clear peak between 0.5 and 5 eV, but rises to 45 μm² per μm³ by 5 eV. The sphere's plasmon needs ε₁ near −3.5 and a small ε₂."]}, "run_times": {"this_property": ["Our DFT code, r²SCAN single point with independent-particle optics (28 atoms, 6×6×6 k-mesh, 101 empty bands): 6.7 min on 4 vCPUs (AMD EPYC)."]}}